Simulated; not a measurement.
{"molecule": "ReOF4", "what": "How tetrafluorooxorhenium ionises, takes up an electron and breaks into ions, in the gas", "formula": "F4ORe", "about": "Each species is calculated as one molecule in vacuum, in its lowest form found. Molecules are chosen to fill series, and some have never been made.", "series": ["The ions of MOF4, in the gas", "The ions of ReOFₙ, in the gas", "Ions by the loss of O from MOF4, in the gas", "Ions by the loss of O from ReOFₙ, in the gas", "Ions by the loss of F from MOF4, in the gas", "Ions by the loss of F from ReOFₙ, in the gas"], "method": {"program": "PySCF 2.15.1, with density fitting. Our own code converges most of its orbitals, by direct minimisation, moves the atoms, and does some of its sums in a faster order.", "structures": "Relaxed in ωB97X-D3(BJ) and def2-TZVP (def2-SVP on C and H past 12 atoms), with core potentials beyond Kr, and with diffuse s and p functions for an anion. Differences of its forces gave the harmonic vibrations. Hirshfeld's charges and spins rest on spherical, spin-restricted Hartree–Fock atoms in their ground configurations, with fractional fillings.", "search": "A neutral's shapes, conformers and spins were searched with the learned potential OrbMol-v2, and then with DFT. Each ion was relaxed in its likely spins, first in def2-SVP, from the neutral's structure, from forms that the potential proposed and, with up to 8 atoms, from stretched and bent ones. It's the lowest form that any start reached, even if its bonds changed. Other isomers weren't searched for, and may lie lower.", "energies": "Differences of single points on those structures, with all electrons and scalar relativity (X2C), in x2c-TZVPPall with diffuse s, p and d functions (on H, x2c-TZVPall with a diffuse s). Each electronic state is the lowest found in ωB97X-D3(BJ), and the other methods start from it. Open shells are unrestricted, and so is a singlet where that was found to lower it. The main method is ωB97M-V, whose VV10 term is added after convergence, and B2GP-PLYP is a double hybrid. Each species has the spin that is lowest in ωB97M-V, unless all three other functionals put another lower. PBE0, and r²SCAN more so, tend to spread a hole or an extra electron too widely, which makes such ions too stable. An anion counts only if it holds its electron, in ωB97M-V and at its own structure, since the energy of one that doesn't depends on the basis.", "CCSD(T)": "On BHandHLYP's determinant of the same state, in x2c-QZVPPall with diffuse s to f functions (on H, x2c-TZVPPall with diffuse s and p). The empty orbitals are cut to the natural ones with fillings over about 10⁻⁴, and MP2 adds the rest. The valence is correlated, with the outer core of groups 1 to 12 and the filled d shell of groups 13 and 14. It isn't extrapolated to a complete basis.", "shared_terms": "Every method's value includes the same spin–orbit shift, from two-component X2C with Boettger's screening, in a split-valence basis, with 30% exact and 70% non-collinear Slater exchange, whose spin part is scaled where a transition metal's spin would otherwise change. In tests that scaling itself lowered a state by up to 0.14 eV (2% of an ionisation energy), and which states had it isn't recorded. The shift can also miss much of a degenerate level's lowering, which matters most in small radicals of heavy metals. Adiabatic values and thresholds are for 0 K, with the same unscaled zero-point energies. Vertical ones have none. An affinity is positive where the anion lies below the neutral.", "neutrals_whose_search_was_refined_in_PBE0-D3(BJ)_in_dft": ["ReF4"]}, "checks_against_measurements": ["On 24 measured vertical ionisation energies of transition metals' compounds (d⁰ and d¹⁰ halides and oxides, metallocenes and two carbonyls), ωB97M-V is off by a mean of 0.22 eV (2.3%), which passes the limit of 5% that was set beforehand, as do its trends. It had no case like this one, so this counts as unchecked.", "On 23 measured adiabatic ionisation energies of transition metals' compounds (small oxides, carbonyls, Cp compounds and three monofluorides), ωB97M-V is off by a mean of 0.22 eV (2.9%), which passes the limit of 5% that was set beforehand, as do its trends. It had no case like this one, so this counts as unchecked.", "On 36 measured adiabatic electron affinities of transition metals' compounds (mostly oxides and carbonyls, with only two halides), ωB97M-V is off by a mean of 0.20 eV (9.8%), which passes the limit of 12% that was set beforehand, as do its trends. It had no case like this one, so this counts as unchecked.", "On 14 measured vertical detachment energies (two thirds of them of metal halides' closed-shell anions), ωB97M-V is off by a mean of 0.13 eV (2.7%), but that is too few to judge. It gave no value for 1 more. Its mean signed error is -2.0%, and its largest is 0.22 eV. Its differences between related molecules are 17% off, and 5 of the 5 that are clearly not zero have the right sign. The other methods' mean errors are PBE0-D3(BJ) 11.1% on 14, r²SCAN-D4 15.0% on 14, B2GP-PLYP-D3(BJ) 5.4% on 14, CCSD(T) 1.2% on 14.", "On 16 measured thresholds of dissociative ionisation (of halomethanes, three hydrides and three carbonyls), ωB97M-V is off by a mean of 0.25 eV (2.1%), which passes the limit of 3% that was set beforehand, as do its trends. It had no case like this one, so this counts as unchecked.", "Vertical affinities and the other thresholds have no check of their own."], "check_of_the_search": "120 of these molecules, of up to 25 atoms, were drawn at random and calculated again from other starts, with twice the search. Of 63 main-group ones, 59 kept their ionisation energies and adiabatic affinity within 0.05 eV (about 0.5% of an ionisation energy), and in 1 a value changed by over 0.2 eV or only one search found the ion. Of 57 with a transition metal, 54 kept their ionisation energies and adiabatic affinity within 0.05 eV (about 0.5% of an ionisation energy), and in none a value changed by over 0.2 eV or only one search found the ion.", "check_in_a_second_code": "Psi4 1.11 repeated ωB97M-V's single points for 56 small molecules drawn at random, from its own first guess and with no search for the electronic state. Of 99 adiabatic ionisation energies and affinities, 88 agree within 0.02 eV (about 0.2% of an ionisation energy, or 1% of an affinity), and 9 differ by over 0.1 eV. In 8 of those Psi4's total energies are the higher, as they would be if it stopped in a higher state. The median difference is 0.3 meV. ", "doubts": ["Some of these results are doubtful; see the notes after them."], "ionisation": {"vertical_ionisation_energy": {"eV": {"ωB97M-V": 11.07, "PBE0-D3(BJ)": 10.87, "r²SCAN-D4": 10.4, "B2GP-PLYP-D3(BJ)": 10.59, "CCSD(T)": 10.84}, "agreement": "They agree on its sign, and span 0.67 eV (6% of ωB97M-V's).", "of_which_eV": {"spin–orbit": 0.03}}, "adiabatic_ionisation_energy": {"eV": {"ωB97M-V": 10.65, "PBE0-D3(BJ)": 10.46, "r²SCAN-D4": 10.09, "B2GP-PLYP-D3(BJ)": 10.31, "CCSD(T)": 10.53}, "agreement": "They agree on its sign, and span 0.56 eV (5% of ωB97M-V's).", "of_which_eV": {"zero-point": 0.03, "spin–orbit": 0.01}}, "the_ion's_relaxation_from_the_neutral's_structure_in_ωB97M-V_eV": -0.42, "the_orbital_that_is_emptied_in_ωB97M-V": {"percent_on": {"Re 5d": 63, "F 2p": 33}, "rms_radius_Å": 1.3, "without_that_electron_it_is_a": "singlet"}}, "attachment": {"vertical_electron_affinity": {"eV": {"ωB97M-V": 2.52, "PBE0-D3(BJ)": 2.26, "r²SCAN-D4": 1.86, "B2GP-PLYP-D3(BJ)": 2.26, "CCSD(T)": 2.43}, "agreement": "They agree on its sign, and span 0.66 eV (26% of ωB97M-V's).", "of_which_eV": {"spin–orbit": 0.11}}, "adiabatic_electron_affinity": {"eV": {"ωB97M-V": 2.94, "PBE0-D3(BJ)": 2.63, "r²SCAN-D4": 2.31, "B2GP-PLYP-D3(BJ)": 2.71, "CCSD(T)": 2.89}, "agreement": "They agree on its sign, and span 0.63 eV (21% of ωB97M-V's).", "of_which_eV": {"zero-point": 0.04, "spin–orbit": 0.08}}, "anion's_vertical_detachment_energy": {"eV": {"ωB97M-V": 3.47, "PBE0-D3(BJ)": 3.18, "r²SCAN-D4": 2.75, "B2GP-PLYP-D3(BJ)": 3.16, "CCSD(T)": 3.33}, "agreement": "They agree on its sign, and span 0.72 eV (21% of ωB97M-V's).", "of_which_eV": {"spin–orbit": 0.11}}, "the_ion's_relaxation_from_the_neutral's_structure_in_ωB97M-V_eV": -0.41, "the_extra_electron's_orbital_in_the_relaxed_anion_in_ωB97M-V": {"percent_on": {"Re 5d": 75, "F 2p": 22}, "rms_radius_Å": 1.3, "without_that_electron_it_is_a": "doublet"}}, "breaking": {"a_threshold_is": "The least energy that an electron has to bring, for two parts at rest in their lowest forms. An ion can appear later than that, since no barrier or rate of breaking is calculated, and attachment happens only at the molecule's resonances, which aren't calculated either. A negative threshold means that the step gives out energy. To break a bond into neutrals or an ion pair, an electron usually has to excite the molecule first, which can take several eV more than the energy given. Only the breaks that are listed were calculated, and another, such as one within a ligand or the loss of H2 or HX, may need less.", "breaks": [{"parts": [{"species": "ReF4", "name": "rhenium tetrafluoride", "spins": {"ReF4": "quartet", "ReF4⁺": "triplet", "ReF4⁻": "triplet"}, "in_ωB97M-V_eV": {"adiabatic ionisation energy": 9.81, "adiabatic electron affinity": 3.14}}, {"species": "O", "name": "oxygen atom", "spins": {"O": "triplet", "O⁺": "quartet", "O⁻": "doublet"}, "in_ωB97M-V_eV": {"adiabatic ionisation energy": 13.79, "adiabatic electron affinity": 1.47}}], "thresholds": [{"bond dissociation energy at 0 K": "ReOF4 → ReF4 + O", "eV": {"ωB97M-V": 6.05, "PBE0-D3(BJ)": 6.11, "r²SCAN-D4": 6.61, "B2GP-PLYP-D3(BJ)": 6.51, "CCSD(T)": 6.28}, "agreement": "They agree on its sign, and span 0.56 eV (9% of ωB97M-V's).", "of_which_eV": {"zero-point": -0.12, "spin–orbit": -0.02}}, {"dissociative ionisation": "e⁻ + ReOF4 → ReF4⁺ + O + 2 e⁻", "eV": {"ωB97M-V": 15.86, "PBE0-D3(BJ)": 15.85, "r²SCAN-D4": 16.17, "B2GP-PLYP-D3(BJ)": 16.25, "CCSD(T)": 16.19}, "agreement": "They agree on its sign, and span 0.40 eV (3% of ωB97M-V's).", "of_which_eV": {"zero-point": -0.13, "spin–orbit": -0.04}, "dissociation_energy_of_ReOF4⁺_into_these_in_ωB97M-V_eV": 5.21}, {"dissociative ionisation": "e⁻ + ReOF4 → ReF4 + O⁺ + 2 e⁻", "eV": {"ωB97M-V": 19.84, "PBE0-D3(BJ)": 19.94, "r²SCAN-D4": 20.3, "B2GP-PLYP-D3(BJ)": 20.16, "CCSD(T)": 19.78}, "agreement": "They agree on its sign, and span 0.52 eV (3% of ωB97M-V's).", "of_which_eV": {"zero-point": -0.12, "spin–orbit": -0.02}, "dissociation_energy_of_ReOF4⁺_into_these_in_ωB97M-V_eV": 9.19}, {"dissociative attachment": "e⁻ + ReOF4 → ReF4⁻ + O", "eV": {"ωB97M-V": 2.91, "PBE0-D3(BJ)": 3.22, "r²SCAN-D4": 3.76, "B2GP-PLYP-D3(BJ)": 3.43, "CCSD(T)": 3.14}, "agreement": "They agree on its sign, and span 0.85 eV (29% of ωB97M-V's).", "of_which_eV": {"zero-point": -0.14, "spin–orbit": -0.2}, "dissociation_energy_of_ReOF4⁻_into_these_in_ωB97M-V_eV": 5.86}, {"dissociative attachment": "e⁻ + ReOF4 → ReF4 + O⁻", "eV": {"ωB97M-V": 4.58, "PBE0-D3(BJ)": 4.75, "r²SCAN-D4": 5.12, "B2GP-PLYP-D3(BJ)": 5.14, "CCSD(T)": 4.89}, "agreement": "They agree on its sign, and span 0.56 eV (12% of ωB97M-V's).", "of_which_eV": {"zero-point": -0.12, "spin–orbit": -0.02}, "dissociation_energy_of_ReOF4⁻_into_these_in_ωB97M-V_eV": 7.53}, {"ion pair": "e⁻ + ReOF4 → ReF4⁺ + O⁻ + e⁻", "eV": {"ωB97M-V": 14.4, "PBE0-D3(BJ)": 14.48, "r²SCAN-D4": 14.68, "B2GP-PLYP-D3(BJ)": 14.88, "CCSD(T)": 14.79}, "agreement": "They agree on its sign, and span 0.48 eV (3% of ωB97M-V's).", "of_which_eV": {"zero-point": -0.13, "spin–orbit": -0.04}}]}, {"parts": [{"species": "ReOF3", "name": "trifluorooxorhenium", "spins": {"ReOF3": "triplet", "ReOF3⁺": "doublet", "ReOF3⁻": "doublet"}, "in_ωB97M-V_eV": {"adiabatic ionisation energy": 9.75, "adiabatic electron affinity": 3.03}}, {"species": "F", "name": "fluorine atom", "spins": {"F": "doublet", "F⁺": "triplet", "F⁻": "singlet"}, "in_ωB97M-V_eV": {"adiabatic ionisation energy": 17.43, "adiabatic electron affinity": 3.34}}], "thresholds": [{"bond dissociation energy at 0 K": "ReOF4 → ReOF3 + F", "eV": {"ωB97M-V": 4.63, "PBE0-D3(BJ)": 4.64, "r²SCAN-D4": 4.96, "B2GP-PLYP-D3(BJ)": 4.75, "CCSD(T)": 4.68}, "agreement": "They agree on its sign, and span 0.33 eV (7% of ωB97M-V's).", "of_which_eV": {"zero-point": -0.09, "spin–orbit": -0.03}}, {"dissociative ionisation": "e⁻ + ReOF4 → ReOF3⁺ + F + 2 e⁻", "eV": {"ωB97M-V": 14.38, "PBE0-D3(BJ)": 14.28, "r²SCAN-D4": 14.41, "B2GP-PLYP-D3(BJ)": 14.28, "CCSD(T)": 14.36}, "agreement": "They agree on its sign, and span 0.13 eV (1% of ωB97M-V's).", "of_which_eV": {"zero-point": -0.08, "spin–orbit": -0.05}, "dissociation_energy_of_ReOF4⁺_into_these_in_ωB97M-V_eV": 3.73}, {"dissociative ionisation": "e⁻ + ReOF4 → ReOF3 + F⁺ + 2 e⁻", "eV": {"ωB97M-V": 22.06, "PBE0-D3(BJ)": 22.07, "r²SCAN-D4": 22.48, "B2GP-PLYP-D3(BJ)": 22.12, "CCSD(T)": 22.01}, "agreement": "They agree on its sign, and span 0.47 eV (2% of ωB97M-V's).", "of_which_eV": {"zero-point": -0.09, "spin–orbit": -0.03}, "dissociation_energy_of_ReOF4⁺_into_these_in_ωB97M-V_eV": 11.4}, {"dissociative attachment": "e⁻ + ReOF4 → ReOF3⁻ + F", "eV": {"ωB97M-V": 1.6, "PBE0-D3(BJ)": 1.83, "r²SCAN-D4": 2.2, "B2GP-PLYP-D3(BJ)": 1.77, "CCSD(T)": 1.57}, "agreement": "They agree on its sign, and span 0.63 eV (39% of ωB97M-V's).", "of_which_eV": {"zero-point": -0.12, "spin–orbit": -0.01}, "dissociation_energy_of_ReOF4⁻_into_these_in_ωB97M-V_eV": 4.55}, {"dissociative attachment": "e⁻ + ReOF4 → ReOF3 + F⁻", "eV": {"ωB97M-V": 1.29, "PBE0-D3(BJ)": 1.42, "r²SCAN-D4": 1.67, "B2GP-PLYP-D3(BJ)": 1.4, "CCSD(T)": 1.34}, "agreement": "They agree on its sign, and span 0.38 eV (29% of ωB97M-V's).", "of_which_eV": {"zero-point": -0.09, "spin–orbit": -0.03}, "dissociation_energy_of_ReOF4⁻_into_these_in_ωB97M-V_eV": 4.24}, {"ion pair": "e⁻ + ReOF4 → ReOF3⁺ + F⁻ + e⁻", "eV": {"ωB97M-V": 11.04, "PBE0-D3(BJ)": 11.06, "r²SCAN-D4": 11.12, "B2GP-PLYP-D3(BJ)": 10.93, "CCSD(T)": 11.02}, "agreement": "They agree on its sign, and span 0.19 eV (2% of ωB97M-V's).", "of_which_eV": {"zero-point": -0.08, "spin–orbit": -0.05}}]}], "notes": ["In ωB97M-V the lowest dissociative ionisation here is e⁻ + ReOF4 → ReOF3⁺ + F + 2 e⁻, at 14.38 eV. It's the lowest in the other methods too.", "In ωB97M-V the lowest dissociative attachment here is e⁻ + ReOF4 → ReOF3 + F⁻, at 1.29 eV. It's the lowest in the other methods too."]}, "structures": [{"species": "ReOF4", "spin": "doublet", "⟨S²⟩_in_ωB97M-V": 0.75, "starts_relaxed": {"by the learned potential": 16, "by DFT": 5}, "in_ωB97X-D3(BJ)": {"parts": [{"part": "Re", "count": 1, "Hirshfeld_charge_e": 0.93, "Hirshfeld_spin": 0.79}, {"part": "O", "count": 1, "distances_Å": {"Re–O": 1.641}, "Hirshfeld_charge_e": -0.18, "Hirshfeld_spin": -0.04}, {"part": "F", "count": 4, "distances_Å": {"Re–F": 1.854}, "Hirshfeld_charge_e": -0.19, "Hirshfeld_spin": 0.06}], "angles_degrees": {"F–Re–F": [85, 144], "F–Re–O": [108]}, "zero_point_energy_eV": 0.356, "harmonic_wavenumbers_cm⁻¹": "92 244 254 255 306 310 311 654 707 708 737 1161", "atoms_Å": "Re 0.000 0.000 0.000; O -0.991 -1.281 0.264; F -0.727 1.470 0.864; F 1.416 -0.579 -1.046; F -0.567 0.847 -1.549; F 1.254 0.036 1.364"}}, {"species": "ReOF4⁺", "spin": "singlet", "spins_relaxed": ["singlet", "triplet"], "starts_relaxed": {"by the learned potential": 26, "by DFT": 10}, "in_ωB97X-D3(BJ)": {"parts": [{"part": "Re", "count": 1, "Hirshfeld_charge_e": 1.24}, {"part": "O", "count": 1, "distances_Å": {"Re–O": 1.628}, "Hirshfeld_charge_e": -0.03}, {"part": "F", "count": 4, "distances_Å": {"Re–F": 1.793}, "Hirshfeld_charge_e": -0.05}], "angles_degrees": {"F–Re–F": [86, 151], "F–Re–O": [104, 105]}, "zero_point_energy_eV": 0.389, "harmonic_wavenumbers_cm⁻¹": "102 257 258 269 323 326 382 730 803 803 820 1198", "atoms_Å": "Re 0.000 0.000 0.000; O -1.000 -1.253 0.287; F -0.764 1.389 0.839; F 1.319 -0.693 -0.998; F -0.617 0.724 -1.520; F 1.167 -0.034 1.361"}}, {"species": "ReOF4⁻", "spin": "singlet", "spins_relaxed": ["singlet", "triplet"], "electronic_energies_of_other_low_spins_over_this_one_eV": {"triplet": {"ωB97M-V": 0.38, "PBE0-D3(BJ)": 0.24, "r²SCAN-D4": 0.17, "B2GP-PLYP-D3(BJ)": 0.33}}, "starts_relaxed": {"by the learned potential": 44, "by DFT": 19}, "in_ωB97X-D3(BJ)": {"parts": [{"part": "Re", "count": 1, "Hirshfeld_charge_e": 0.58}, {"part": "O", "count": 1, "distances_Å": {"Re–O": 1.66}, "Hirshfeld_charge_e": -0.32}, {"part": "F", "count": 4, "distances_Å": {"Re–F": 1.932}, "Hirshfeld_charge_e": -0.32}], "angles_degrees": {"F–Re–F": [83, 138], "F–Re–O": [111]}, "zero_point_energy_eV": 0.314, "harmonic_wavenumbers_cm⁻¹": "62 214 216 223 248 302 302 568 600 600 630 1102", "atoms_Å": "Re 0.000 0.000 0.000; O 0.724 -0.499 -1.408; F 1.256 -0.024 1.468; F -0.765 -1.495 0.954; F 0.161 1.912 0.221; F -1.858 0.439 -0.297"}}], "notes_on_the_results": {"doubts": ["ωB97M-V is 0.40 eV from CCSD(T) for e⁻ + ReOF4 → ReF4⁺ + O⁻ + e⁻, so the main value is unsure.", "CCSD(T) is unsure, since its triples move it by 0.76 eV for e⁻ + ReOF4 → ReF4 + O⁺ + 2 e⁻ (and over 0.6 eV for the vertical ionisation energy and 2 more thresholds).", "The methods disagree on the spin of ReF4⁻: the quintet is lower in PBE0-D3(BJ) and B2GP-PLYP-D3(BJ), by up to 0.10 eV. The relaxed ReF4⁻ is taken as the triplet in every method."]}, "run_times": ["search over shapes, conformers and spins, with the learned potential OrbMol-v2, 2 runs (5 to 6 atoms): 15 to 29 s each on 4 vCPUs (AMD EPYC).", "ωB97X-D3(BJ) relaxations of a neutral species, with its vibrations, and its single points in four functionals and with spin–orbit coupling, and its ions at that structure, its Hartree–Fock orbitals and its dipole in small fields, in PySCF (6 atoms): 977 s on 8 vCPUs (AMD EPYC).", "CCSD(T) in a quadruple-zeta basis, in PySCF, 6 runs (6 atoms): 241 to 3,154 s each on 32 vCPUs (AMD EPYC, Intel Xeon).", "search over the ions' shapes, conformers and spins, with the learned potential OrbMol-v2, 3 runs (5 to 6 atoms): 24 to 49 s each on 4 vCPUs (AMD EPYC).", "ωB97X-D3(BJ) relaxations of a cation, with its vibrations, and its single points in four functionals and with spin–orbit coupling, in PySCF (6 atoms): 500 s on 8 vCPUs (AMD EPYC).", "ωB97X-D3(BJ) relaxations of an anion, with its vibrations, and its single points in four functionals and with spin–orbit coupling, in PySCF (6 atoms): 1,256 s on 8 vCPUs (AMD EPYC).", "ωB97X-D3(BJ) relaxations of a neutral species, with its vibrations, and its single points in four functionals and with spin–orbit coupling, and its ions at that structure, its Hartree–Fock orbitals and its dipole in small fields, in PySCF, 4 runs (1 to 5 atoms): 14 to 1,316 s each on 4 vCPUs (AMD EPYC).", "CCSD(T) in a quadruple-zeta basis, in PySCF, 12 runs (5 atoms): 600 to 1,748 s each on 16 vCPUs (AMD EPYC, Intel Xeon).", "ωB97X-D3(BJ) relaxations of a cation, with its vibrations, and its single points in four functionals and with spin–orbit coupling, in PySCF, 4 runs (1 to 5 atoms): 7 to 1,467 s each on 4 vCPUs (AMD EPYC).", "ωB97X-D3(BJ) relaxations of an anion, with its vibrations, and its single points in four functionals and with spin–orbit coupling, in PySCF, 4 runs (1 to 5 atoms): 10 to 2,013 s each on 4 vCPUs (AMD EPYC).", "CCSD(T) in a quadruple-zeta basis, in PySCF, 6 runs (1 atoms): 5 to 10 s each on 4 vCPUs (AMD EPYC)."]}